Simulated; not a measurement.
{"formula": "Sr3Mn2O6", "space_group": "I4/mmm", "property": "altermagnetism and spin splitting", "method": {"name": "r²SCAN+U (U = 1.7 eV on Mn)", "program": "dft", "known_error": "Its classing of a given order agreed with a second analysis for all 137 antiferromagnets in our tests, so it is as sure as the calculated order and structure."}, "notes": ["The remaining notes are on the crystal's structure and ground state.", "In our tests on oxides, the gap in r²SCAN with a U missed measured ones by 0.5 eV on average, and was about as often too wide as too narrow.", "r²SCAN+U can choose the wrong magnetic order, or give one to a crystal that really has none."], "caution": "The crystal's structure or ground state is in some doubt; see the notes after the results.", "structure": {"cell": {"a": 3.807, "c": 20.427}, "sites": [["Sr", "2a", 0, 0, 0], ["Sr", "4e", 0, 0, 0.1843], ["Mn", "4e", 0, 0, 0.4029], ["O", "4e", 0, 0, 0.3045], ["O", "8g", 0, 0.5, 0.0839]], "relaxed_in": "r²SCAN+U (U = 1.7 eV on Mn)", "starting_structure": "a calculated one from the Alexandria database"}, "values": {"is_altermagnet": false, "largest_spin_moment_within_a_sphere_μB": 3.11}, "ground_state": {"method": "r²SCAN+U", "program": "dft", "energy_above_hull_meV_per_atom": 27, "magnetic_order": "antiferromagnetic"}, "notes_on_the_results": {"notes": ["In the calculated order, spins are opposed in all of the Mn–Mn pairs at 3.81 Å and in all at 3.97 Å. The real crystal's pattern can be another.", "It isn't an altermagnet, since a translation takes one spin's atoms to the other's, which makes the two spins' bands the same at every k-point. None of the orders that were searched is one.", "The remaining notes are on the crystal's structure and ground state.", "Another structure of this formula, one built by analogy with a form of Sr₃Co₂O₆, in space group R-3c, lies 23 meV per atom below the crystal.", "In rougher runs, whose k-points may differ, another magnetic order lies only 1.7 meV per Mn above the one that is given, and has a gap in r²SCAN+U that is about 0.8 eV narrower."]}}